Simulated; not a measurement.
{"title": "Diffusion of Ru through OsAl, by Os vacancies", "series": ["Guests in OsAl, on the Os site", "Ru in intermetallic compounds, on a host atom's site"], "method": "Plane-wave PAW DFT in our DFT code, in a neutral periodic cell of the ideal crystal, of fixed size, at 0 K, with no zero-point energy or spin–orbit coupling. The learned potential PET-MAD-S 1.6 proposed starting structures, and gives none of the values. r²SCAN relaxed them with quicker settings: a 2×2×2 k-mesh, a smearing of 0.2 eV, coarser grids, larger cores for a host's late metals, and plane waves that fade out around 390 eV. r²SCAN's energies are single points at those structures, on a 5×5×5 mesh (interpolated from a coarser one) with that cutoff at 570 eV and a search for lower electronic and magnetic states, and are extrapolated from a smearing of 0.1 eV to none. PBEsol, RPBE and optB86b-vdW gave single points on the coarse mesh, with spin only where r²SCAN has moments and with those structures stretched to each one's own lattice, and take r²SCAN's correction for the mesh.", "search": "The potential found 7 forms and tried 41 paths between them. r²SCAN then made 8 relaxations, screened the saddles that could matter by single points, and made 2 climbing-image elastic bands, from bent starts. No saddle's vibrations were calculated. The search allows one vacancy, within 5.4 Å of the guest, and at most one host atom on a wrong site, so it leaves out clusters of vacancies. This is diffusion through the perfect lattice, while in a real film grain boundaries are often much faster.", "definitions": "The migration barrier is the highest saddle of the lowest path found on which the guest can travel without end, over the defect's lowest form. The pair has to travel as a whole, so the vacancy must also get round the guest, or leave it and come back. A binding energy is positive where the two attract. The activation energies are the highest saddle over the lone guest on its site, with and without the cost of making the vacancy, and hold at low temperature while few guests are paired. But where a vacancy costs less than the binding energy, most guests on these sites are paired in equilibrium, so the one with equilibrium vacancies counts from the pair, and equals the migration barrier. Clusters aren't allowed for. A guest that prefers another sort of site has to pay that difference too. A removed host atom goes to a reservoir at either of two limits. Each is where the host meets that pure element (hexagonal close-packed Os; face-centred cubic Al) or, if that comes first, where the other element's vacancies cost nothing. Each method has its own limits, which are named as in r²SCAN. These are outer bounds, which ignore antisites, the host's other compounds and any that the guest would form. A relaxation volume is by how much the defect would swell a free crystal, and directions are on the conventional cell's three axes.", "known_errors": "Against measurements, the main method's activation energies with equilibrium vacancies, taken at a pure element's chemical potential or midway between the two and not at these records' narrower limits, were 51% off on average (2.25 eV, and at worst 101% too high, for Mo in MoSi₂) for 10 cases in TiC, ZrC, NbC, NiAl, MoSi₂, TiSi₂, CoSi₂ and TiN, and 9 were too high. That misses our mark for the values. The other functionals erred alike. The cell's size and the search's limits explain a part. The rest, which wasn't tested, is probably that real samples are off stoichiometry, and diffuse by clusters of defects or along boundaries. So diffusion in a real film may be many decades faster. The barrier wasn't checked apart from the other terms. In tests, a final mesh 1.6 times as dense moved 9 barriers by 0.01 eV on average (0.4% of their size, and 0.03 eV at most), and 21 vacancies' formation energies by 0.03 eV on average (1.4% of their size, and 0.13 eV at most). Cells of twice the size moved 14 barriers by 0.09 eV on average (3.0% of their size, and 0.39 eV at most), and 12 vacancies' formation energies by 0.07 eV on average (2.3% of their size, and 0.29 eV at most). VASP in our DFT code's place moved 7 barriers by 0.01 eV on average (0.3% of their size, and 0.02 eV at most), and 4 vacancies' formation energies by 0.01 eV on average (0.3% of their size, and 0.02 eV at most). The search can miss a lower path or form. Of 53 routes that a test searched again, twice as hard and with other potentials, 4 ended with a saddle or a resting form over 0.1 eV lower, and 2 with one that much higher, by up to 23% of the barrier. Binding energies are less sure in proportion. The denser mesh moved 7 of them by 0.03 eV on average (9% of their size, and 0.06 eV at most), and the larger cells moved 10 by 0.04 eV (10%, and 0.14 eV at most).", "doubts": ["Some of these results are doubtful; see the notes after them."], "host": {"name": "OsAl", "structure": "CsCl type", "space_group": "Pm-3m (221)", "r²SCAN lattice constants, Å": [2.998, 2.998, 2.998], "r²SCAN bulk modulus, GPa": 253, "supercell": "108 sites, at least 12.72 Å from their images", "formation energy, eV per atom": {"r²SCAN": -0.44, "PBEsol": -0.35, "RPBE": -0.36, "optB86b-vdW": -0.37}, "r²SCAN mean Bader charges, e": {"Os": -2.29, "Al": 2.29}, "r²SCAN chemical potentials, in eV from the pure elements'": {"Os-rich": {"Os": 0.0, "Al": -0.89}, "Al-rich": {"Os": -0.89, "Al": 0.0}}}, "values": {"migration barrier, eV": {"r²SCAN": 2.83, "PBEsol": 2.98, "RPBE": 2.72, "optB86b-vdW": 2.78}, "vacancy's formation energy, eV": {"against pure Os": {"r²SCAN": 1.46, "PBEsol": 1.39, "RPBE": 1.25, "optB86b-vdW": 1.36}, "Os-rich": {"r²SCAN": 1.46, "PBEsol": 1.39, "RPBE": 1.25, "optB86b-vdW": 1.36}, "Al-rich": {"r²SCAN": 0.57, "PBEsol": 0.69, "RPBE": 0.53, "optB86b-vdW": 0.63}}, "activation energy with equilibrium vacancies, eV": {"Os-rich": {"r²SCAN": 4.25, "PBEsol": 4.34, "RPBE": 3.94, "optB86b-vdW": 4.12}, "Al-rich": {"r²SCAN": 3.37, "PBEsol": 3.63, "RPBE": 3.22, "optB86b-vdW": 3.38}}, "binding energy of the lowest pair, eV": {"r²SCAN": 0.04, "PBEsol": 0.03, "RPBE": 0.03, "optB86b-vdW": 0.03}, "activation energy at a fixed concentration of vacancies, eV": {"r²SCAN": 2.79, "PBEsol": 2.95, "RPBE": 2.69, "optB86b-vdW": 2.75}, "r²SCAN binding energy of a pair 5.19 Å apart, partly with the quicker settings, eV": 0.01, "the path's highest hop that moves the guest": {"in which": "the guest moves 3.04 Å", "its top over the lowest pair, eV": {"r²SCAN": 2.4, "PBEsol": 2.54, "RPBE": 2.27, "optB86b-vdW": 2.38}}, "directions": "That barrier is for travel in all three dimensions.", "agreement": "r²SCAN, PBEsol, RPBE and optB86b-vdW put the migration barrier from 2.72 to 2.98 eV, a spread of 9% of r²SCAN's value."}, "rates": {"about": "Each is log₁₀ of a rate in s⁻¹, as ν exp(−E/kT) with that functional's energy. ν is 2.8 THz, the frequency in a sine-shaped well of the limiting hop's r²SCAN height, length and mass. That leaves out the entropy and the number of equivalent hops, which can add two or more decades, and an error of 0.1 eV is 0.75 decades at 400 °C.", "one pair's passages over the highest saddle": {"100 °C": {"r²SCAN": -25.8, "PBEsol": -27.8, "RPBE": -24.3, "optB86b-vdW": -25.1}, "400 °C": {"r²SCAN": -8.7, "PBEsol": -9.9, "RPBE": -7.9, "optB86b-vdW": -8.4}, "800 °C": {"r²SCAN": -0.8, "PBEsol": -1.6, "RPBE": -0.3, "optB86b-vdW": -0.6}}}, "the lowest form, in r²SCAN": {"form": "The guest is on a site of Os, 0.02 Å from its centre. Empty site: Os (3.0 Å from the guest).", "guest's nearest atoms' distances, Å": {"Al": [2.58, 2.58, 2.58, 2.58, 2.6, 2.6, 2.6, 2.6], "Os": [2.99, 2.99, 2.99, 2.99, 2.99]}, "guest's Bader charge, e": -2.0, "guest's Bader volume, Å³": 22.7, "guest's moment, μB": 0.0, "relaxation volume, Å³": -2.2, "atoms around the guest (x y z from it, Å)": "Al -1.50 -1.50 -1.47; Al -1.50 1.50 -1.47; Al 1.50 1.50 -1.47; Al 1.50 -1.50 -1.47; Al 1.49 1.49 1.53; Al -1.49 -1.49 1.53; Al -1.49 1.49 1.53; Al 1.49 -1.49 1.53; Os 0.00 2.99 0.04; Os -2.99 0.00 0.04; Os 0.00 -2.99 0.04; Os 2.99 0.00 0.04; Os 0.00 0.00 -2.99"}, "the highest saddle, in r²SCAN": {"on a hop in which": "an atom of Os moves 3.06 Å", "that atom's nearest atoms' distances, Å": {"Al": [2.4, 2.4, 2.41, 2.41]}, "guest's nearest atoms' distances, Å": {"Al": [2.58, 2.58, 2.58, 2.58, 2.59, 2.59, 2.62, 2.62], "Os": [2.91, 3.01, 3.03, 3.04, 3.05, 3.32]}, "guest's Bader charge, e": -1.85, "guest's Bader volume, Å³": 21.5, "guest's moment, μB": 0.0, "relaxation volume, Å³": 1.6, "atoms around the guest (x y z from it, Å)": "Al 1.45 1.70 1.29; Al 1.45 -1.70 1.29; Al -1.49 1.47 1.51; Al -1.49 -1.47 1.51; Al 1.45 -1.52 -1.52; Al 1.45 1.53 -1.52; Al -1.56 -1.46 -1.51; Al -1.56 1.46 -1.51; Os 2.91 0.00 -0.01; Os -0.04 0.00 -3.01; Os -3.03 0.00 0.04; Os -0.11 -3.04 -0.06; Os -0.11 3.04 -0.06; Os 1.44 0.00 2.99"}, "path": {"about": "Energies here are r²SCAN's with the quicker settings, over form A, which is the lowest with the final ones. These hops can be repeated without end, and each round advances the guest by 2.12 Å along [1 0 1] on average.", "forms": {"A": {"energy, eV": 0.0, "form": "The guest is on a site of Os, 0.02 Å from its centre. Empty site: Os (3.0 Å from the guest)."}, "B": {"energy, eV": 0.03, "form": "The guest is on a site of Os, 0.02 Å from its centre. Empty site: Os (4.2 Å from the guest)."}}, "hops": [{"from": "A", "to": "B", "in which": "an atom of Os moves 3.06 Å", "top, eV": 2.84}, {"from": "B", "to": "A", "in which": "an atom of Os moves 3.06 Å", "top, eV": 2.84}, {"from": "A", "to": "A", "in which": "the guest moves 3.04 Å", "top, eV": 2.51}]}, "notes_on_the_results": {"doubts": ["A host atom's hop limits the path, and atoms can take wrong sites well under its top. Cycles with two host atoms on wrong sites weren't tried, so the barrier is an upper bound."]}, "run_times": ["r²SCAN relaxation of the perfect supercell, in our DFT code (108 atoms): 31 s on 16 vCPUs (AMD EPYC).", "r²SCAN single points at the full cutoff, on the fine mesh with a search for lower electronic states, and on the coarse mesh, in our DFT code, 7 runs (107 to 108 atoms): 37 to 46 s each on one H100.", "single points in PBEsol, RPBE, optB86b-vdW, in our DFT code, 4 runs (107 to 108 atoms): 11 to 26 s each on one H100.", "relaxations of a reference crystal or molecule in each functional, in our DFT code, 8 runs (1 to 2 atoms): 6 to 20 s each on 8 vCPUs (AMD EPYC).", "a search for forms and paths with the learned potential PET-MAD-S 1.6, which only proposes structures (107 atoms): 834 s on 8 vCPUs (AMD EPYC).", "a stretch of the search for the lowest path, which is many r²SCAN relaxations and elastic bands, in our DFT code (107 atoms): 64 s on one H100.", "a search for single sites' forms with the learned potential PET-MAD-S 1.6, which only proposes structures, 2 runs (107 to 108 atoms): 83 to 306 s each on 4 vCPUs (AMD EPYC, Intel Xeon).", "r²SCAN relaxations of one site, in our DFT code, 2 runs (107 to 108 atoms): 28 to 138 s each on 8 vCPUs (AMD EPYC, AMD EPYC 9755)."]}